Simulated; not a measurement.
{"title": "The residual resistivity of NiSi (MnP type) with Zr on sites of Si, 12.0 for each 100 of all its sites, which is 24% of its Si sites", "composition, at.%": {"Ni": 50.0, "Si": 38.0, "Zr": 12.0}, "the perfect crystal": "NiSi (MnP type), Pnma (62)", "series": ["The residual resistivity of NiSi (MnP type) with Zr on sites of Si", "The residual resistivity of NiSi (MnP type) with defects, about 12 for each 100 of all the crystal's sites", "The residual resistivity of silicides with Zr on sites of Si, about 12 for each 100 of all the crystal's sites"], "method": "The Kubo–Greenwood formula, summed by our own script on the levels and velocities of plane-wave PAW DFT in VASP 6.6.1, in r²SCAN, PBEsol and LDA, all on structures that PBEsol relaxed at 400 eV on 2×2×2 k-points. Each method has one self-consistent run on each cell, on 8 other inequivalent k-points, at 400 eV, with a Gaussian smearing of 0.1 eV and the PBE PAW datasets Si, Ni and Zr_sv. These cells have no spin, since PBEsol, begun with parallel moments, had kept none over 0.15 μB by the end of its relaxation, though its iterations can lose weak ones. A periodic cell conducts perfectly by itself, so each one's conductivity, as a mean over directions, was summed with an added scattering rate η of 0.1 to 0.5 eV (a Lorentzian's half width), and fitted to 1/(ρ + aη) + cη. The result is the cells' mean ρ, and the extrapolation is our own. The atoms are at rest, so it leaves out phonons, as well as grain boundaries, surfaces, spin–orbit coupling and localisation beyond the cell.", "structures found by": "Three supercells of different shapes each had 96 Ni and 96 Si sites. In each, 23 random Si atoms were replaced by Zr. Each cell was shaken and relaxed on the learned potential PET-MAD, and PBEsol then relaxed its atoms and its cell. The disorder is frozen in, and wasn't annealed. We didn't calculate whether the crystal would hold so much, or would hold it in this form, so a real film may instead have other defects, clusters or a second phase.", "our tests": "We compared about 680 of our results with about 3 defects for each 100 sites, in PBEsol, with the dilute limit by another method and program, which they needn't match exactly. In hosts with ample carriers, about 530 defects with no spin gave a median of 0.99 times that limit, with four fifths between 0.78 and 1.22 times, and all between 0.3 and 2.5. Another 70 weak scatterers, whose limit is under 5 µΩ·cm, gave 0.8 to 2.3 times, and 34 that were run with spin 0.2 to 1.9. In semimetals and other hosts with few carriers, 46 gave 0.1 to 3.3 times. That leaves out the cases that we call unresolved and ten whose guests lay in another place, and no larger amount was compared. The functionals share these errors, so their spread is no bound on them.", "lab check": "This method narrowly passed its lab check on crystals. r²SCAN (or PBEsol, for three with moments) was off by a factor of 1.32 on average, where our limit for passing is 1.35, against the measured residual resistivities of 21 crystals with 2 to 26% of vacancies or solutes. It gave 0.6 to 1.3 times the measured value, but 3.5 times for one nitride whose perfect crystal is unstable. It put in the right order all ten pairs that differ only in amount, and whose measured values differ by over 20%. None had interstitials or exchanged atoms, and none was of NiAl, TiN, Ru, Mo, Rh or Ir.", "doubts": ["Some of these results are doubtful; see the notes after them."], "results": {"r²SCAN": {"the residual resistivity, in µΩ·cm": 213, "the same from each cell alone, µΩ·cm": [223, 203, 213], "the same from η of 0.2 to 0.6 eV, µΩ·cm": 212, "states at the Fermi level, per eV and atom": 0.42, "the perfect crystal's states there": 0.26}, "PBEsol": {"the residual resistivity, in µΩ·cm": 203, "the same from each cell alone, µΩ·cm": [212, 194, 204], "the same from η of 0.2 to 0.6 eV, µΩ·cm": 202, "states at the Fermi level, per eV and atom": 0.46, "the perfect crystal's states there": 0.27}, "LDA": {"the residual resistivity, in µΩ·cm": 201, "the same from each cell alone, µΩ·cm": [209, 192, 201], "the same from η of 0.2 to 0.6 eV, µΩ·cm": 199, "states at the Fermi level, per eV and atom": 0.46, "the perfect crystal's states there": 0.27}}, "the methods' range, as % of their mean": 6, "the resistivity over the number of defects for each 100 of all the sites, µΩ·cm": {"r²SCAN": 18, "PBEsol": 17, "LDA": 17}, "each element's rough share of the states at the Fermi level within the atoms' spheres, in r²SCAN, %": {"Ni": 73, "Si": 10, "Zr": 18}, "the relaxed cells, in PBEsol": {"density, g/cm³": 6.68, "the perfect crystal's density, g/cm³": 6.09, "swelling over the perfect crystal with as many sites, % by volume (unsure by 0.5 points or more)": 7.0, "the largest principal strain of any cell against the perfect crystal, at equal volumes, % (unsure by up to 2 points)": 9.5, "rms move of the atoms from their sites, Å": 0.81, "shortest and typical distance from an atom of the first element to the nearest of the second, Å": {"Zr–Zr": [3.05, 3.23], "Zr–Si": [2.62, 2.73], "Zr–Ni": [2.42, 2.59], "Si–Si": [2.37, 2.58], "Si–Ni": [2.14, 2.24], "Ni–Ni": [2.32, 2.48]}}, "the first cell": {"vectors, Å": [[0.539, 7.443, -10.648], [-11.049, -7.236, -4.705], [-10.915, 6.55, 5.28]], "atoms, Å": [["Si", -15.41, 0.3, -4.02], ["Si", -14.17, 2.25, -1.77], ["Si", -12.1, 2.25, -0.46], ["Si", -11.62, 9.7, -6.56], ["Si", -12.36, 8.73, -8.84], ["Si", -15.9, 3.42, -9.8], ["Si", -14.61, 6.16, -7.83], ["Si", -11.26, 5.68, -5.74], ["Si", -14.52, 3.95, -5.44], ["Si", -14.41, 5.72, -2.47], ["Si", -12.18, 6.11, -0.2], ["Si", -12.11, 5.02, -3.14], ["Si", -16.12, 3.74, 1.12], ["Si", -3.91, -1.25, -2.45], ["Si", -0.47, 6.58, -10.65], ["Si", -14.58, 7.75, -5.52], ["Si", -3.12, 2.8, -7.93], ["Si", -11.81, 9.25, -0.59], ["Si", -12.54, 7.64, -3.54], ["Si", -10.08, -1.58, -3.56], ["Si", -9.56, -0.43, -1.35], ["Si", -6.39, 5.97, -10.72], ["Si", -7.67, -2.19, -3.28], ["Si", -8.21, 2.66, -7.57], ["Si", -6.08, 1.23, -8.43], ["Si", -9.05, 1.77, -5.28], ["Si", -7.4, 0.48, -2.23], ["Si", -8.84, 7.91, -9.22], ["Si", -6.51, 8.74, -5.58], ["Si", -6.58, 8.31, -8.08], ["Si", -8.96, 4.83, -9.98], ["Si", -8.59, 5.29, -6.76], ["Si", -6.26, 4.32, -8.39], ["Si", -9.02, 6.17, -2.1], ["Si", -6.24, 5.7, -0.25], ["Si", -6.56, 4.44, -3.66], ["Si", -9.69, 4.34, 1.51], ["Si", -16.37, 5.49, -11.09], ["Si", -6.95, 4.35, 1.68], ["Si", -10.16, 7.87, -5.56], ["Si", -7.01, 7.5, -2.85], ["Si", -9.89, 7.51, 0.11], ["Si", -20.43, 0.93, -1.94], ["Si", -18.71, 2.24, 0.22], ["Si", -17.91, 0.82, -3.47], ["Si", -9.55, 11.31, -4.59], ["Si", -9.13, -0.89, -11.67], ["Si", -17.74, 4.18, -7.3], ["Si", -4.14, 0.99, -4.57], ["Si", -1.91, 0.56, -3.2], ["Si", -4.19, 1.13, 0.41], ["Si", -12.56, 1.13, -12.92], ["Si", -4.0, 4.97, -10.52], ["Si", -3.26, 6.7, -7.33], ["Si", -11.82, -0.92, -10.64], ["Si", -1.51, 4.61, -8.68], ["Si", -3.96, 4.57, -4.37], ["Si", -14.25, -1.12, -6.81], ["Si", -12.38, -2.8, -7.71], ["Si", -4.27, 3.73, 0.31], ["Si", -14.93, -0.96, -1.28], ["Si", -12.33, 6.26, -9.35], ["Si", -12.39, -2.65, -3.23], ["Si", -15.17, 0.76, -9.53], ["Si", -11.66, 1.67, -4.91], ["Si", -11.8, 1.32, -8.82], ["Si", -10.17, 1.12, -14.04], ["Si", -9.28, 2.82, -11.45], ["Si", -6.0, 2.85, -11.47], ["Si", -17.98, 7.63, -8.79], ["Si", -9.9, -2.44, -9.75], ["Si", -8.93, -0.96, -7.17], ["Si", -6.71, -1.3, -5.75], ["Ni", -18.23, 0.58, -1.27], ["Ni", -14.03, 2.15, -4.01], ["Ni", -11.77, 2.76, -2.71], ["Ni", -13.61, 0.49, -0.23], ["Ni", -16.11, 7.72, -7.49], ["Ni", -14.25, 2.74, 0.49], ["Ni", -10.76, 2.29, 1.4], ["Ni", -12.74, 7.16, -6.95], ["Ni", -15.36, 4.0, -7.53], ["Ni", -14.29, 5.1, -9.92], ["Ni", -10.31, 5.51, -8.35], ["Ni", -12.29, 3.74, -5.03], ["Ni", -15.72, 4.02, -1.18], ["Ni", -13.61, 5.91, -4.68], ["Ni", -10.44, 6.62, -3.81], ["Ni", -13.11, 4.26, -1.17], ["Ni", -5.85, -2.34, -1.83], ["Ni", -14.42, 5.44, 0.49], ["Ni", -10.77, 6.28, 1.79], ["Ni", -12.87, 11.6, -6.25], ["Ni", -5.09, 0.1, -6.5], ["Ni", -13.24, 9.52, -4.83], ["Ni", -10.8, 9.42, -3.94], ["Ni", -13.65, 7.66, -1.24], ["Ni", -10.57, -2.41, -1.5], ["Ni", -8.19, -0.24, -4.3], ["Ni", -5.76, -0.5, -3.75], ["Ni", -7.64, 4.45, -11.85], ["Ni", -10.17, 1.15, -7.18], ["Ni", -7.46, 2.85, -9.77], ["Ni", -4.86, 2.82, -9.49], ["Ni", -7.47, 0.82, -6.55], ["Ni", -11.22, -0.03, 0.19], ["Ni", -7.57, 2.25, -3.56], ["Ni", -5.11, 2.71, -3.53], ["Ni", -7.46, 0.63, 0.13], ["Ni", -10.55, 7.85, -7.73], ["Ni", -8.24, 2.59, 1.34], ["Ni", -5.76, 2.32, 1.49], ["Ni", -8.13, 7.43, -6.62], ["Ni", -10.12, 3.66, -6.44], ["Ni", -7.48, 6.18, -8.69], ["Ni", -4.96, 7.0, -9.13], ["Ni", -7.61, 3.69, -5.62], ["Ni", -10.65, 4.74, -1.35], ["Ni", -7.96, 6.07, -4.39], ["Ni", -5.07, 6.39, -3.63], ["Ni", -8.34, 4.69, -0.39], ["Ni", -10.37, 11.85, -6.88], ["Ni", -8.29, 6.34, 1.54], ["Ni", -16.79, -1.01, -2.59], ["Ni", -18.29, 3.61, -9.43], ["Ni", -11.14, 7.41, -1.72], ["Ni", -8.39, 8.57, -4.37], ["Ni", -16.69, 1.96, -8.09], ["Ni", -7.74, 7.41, -0.71], ["Ni", -0.39, 0.82, -1.3], ["Ni", -19.78, 2.13, -4.02], ["Ni", -16.17, 1.87, -2.59], ["Ni", -20.12, 0.48, 0.35], ["Ni", -10.99, 10.98, -1.72], ["Ni", -19.28, 5.82, -8.46], ["Ni", -16.7, 5.68, -8.85], ["Ni", -18.64, 4.36, -5.05], ["Ni", -5.36, 0.09, -1.23], ["Ni", -2.64, 2.71, -4.44], ["Ni", -0.36, 2.32, -3.52], ["Ni", -2.75, 0.12, -1.09], ["Ni", -4.58, 8.54, -6.97], ["Ni", -13.32, -4.92, -4.09], ["Ni", -11.06, 2.91, -13.02], ["Ni", -13.19, 1.01, -10.77], ["Ni", -4.0, 4.83, -8.27], ["Ni", -2.44, 6.52, -9.47], ["Ni", -10.92, -0.88, -13.21], ["Ni", -2.58, 4.6, -6.3], ["Ni", -4.9, 4.64, -1.83], ["Ni", -13.5, -0.85, -8.95], ["Ni", -11.03, -0.9, -8.44], ["Ni", -13.35, -2.61, -5.39], ["Ni", -6.14, 10.61, -7.0], ["Ni", -14.42, -1.69, -3.3], ["Ni", -9.95, 1.09, -3.32], ["Ni", -12.95, -1.83, -1.05], ["Ni", -16.24, 0.08, -6.14], ["Ni", -13.88, 2.64, -9.17], ["Ni", -9.95, 2.95, -8.98], ["Ni", -13.42, -0.1, -4.91], ["Ni", -10.65, 0.95, -11.5], ["Ni", -9.24, -4.14, -3.19], ["Ni", -17.59, 2.31, 2.18], ["Ni", -7.73, 1.21, -11.88], ["Ni", -10.02, -3.02, -7.48], ["Ni", -6.79, -0.89, -8.23], ["Ni", -15.81, 4.23, -3.6], ["Ni", -8.85, -2.34, -5.36], ["Zr", -12.22, 0.15, -2.55], ["Zr", -16.22, 0.83, 0.32], ["Zr", -14.37, 9.72, -7.42], ["Zr", -12.57, 4.26, -7.56], ["Zr", -12.51, 4.16, 1.79], ["Zr", -8.8, 0.52, -9.42], ["Zr", -5.17, 2.84, -6.3], ["Zr", -9.52, 2.28, -0.98], ["Zr", -6.5, 2.83, -1.06], ["Zr", -8.83, 9.89, -6.89], ["Zr", -5.77, 5.97, -6.25], ["Zr", -9.61, 3.99, -3.78], ["Zr", -19.6, -1.75, -0.66], ["Zr", -8.84, 9.58, -2.04], ["Zr", -16.83, 2.48, -5.33], ["Zr", -16.65, 6.03, -5.45], ["Zr", -3.17, 2.52, -1.92], ["Zr", -11.0, -4.04, -5.28], ["Zr", -14.28, 3.52, -12.36], ["Zr", -11.79, 3.54, -10.5], ["Zr", -11.27, -0.89, -5.79], ["Zr", -14.02, 1.56, -6.82], ["Zr", -18.25, 3.29, -2.3]]}, "notes_on_the_results": {"doubts": ["In the relaxation up to 64% of a cell's atoms on sites moved by over 0.6 Å, so the lattice has partly rebuilt itself, and the name says only how it began.", "A cell changed its shape by 9%, which a film's surroundings might not allow.", "A relaxation stopped early, with forces of up to 0.10 eV/Å and pressures of up to 0.5 GPa."]}, "run_times": ["relaxations with the learned potential PET-MAD, and not DFT, 4 runs (192 atoms): 35 to 347 s each on 4 vCPUs (AMD EPYC).", "PBEsol test for moments, in VASP, 4 runs (192 atoms): 892 to 2,381 s each on 32 vCPUs (AMD EPYC, Intel Xeon).", "PBEsol relaxation, in VASP, 9 runs (192 atoms): 1,189 to 6,226 s each on 32 vCPUs (AMD EPYC, Intel Xeon).", "r²SCAN single point with optical matrix elements, in VASP, 6 runs (192 atoms): 1,381 to 4,388 s each on 32 vCPUs (AMD EPYC, Intel Xeon).", "PBEsol single point with optical matrix elements, in VASP, 6 runs (192 atoms): 1,241 to 3,921 s each on 32 vCPUs (AMD EPYC, Intel Xeon).", "LDA single point with optical matrix elements, in VASP, 6 runs (192 atoms): 884 to 3,777 s each on 32 vCPUs (AMD EPYC, Intel Xeon)."]}